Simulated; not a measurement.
{"formula": "Y3FeO6", "space_group": "Cmc2_1", "property": "band gap and magnetic moments under pressure", "method": {"name": "r²SCAN+U (U = 2.5 eV on Fe), from cells of slightly less and more volume with the shape and atoms relaxed, at 0 K", "program": "dft", "known_error": "In our tests of r²SCAN on nine mostly stiff crystals without moments, the gap's dE/d ln V was on average 1.0 eV from the measured one and its dE/dP 7 meV per GPa, though a soft crystal's error per GPa can be many times that, and those tests say nothing of a magnet's slopes."}, "notes": ["The remaining notes are on the crystal's structure and ground state.", "In our tests on oxides, the gap in r²SCAN with a U missed measured ones by 0.5 eV on average, and was about as often too wide as too narrow.", "r²SCAN+U can choose the wrong magnetic order, or give one to a crystal that really has none."], "caution": "Some of these results are doubtful; see the notes after them.", "structure": {"cell": {"a": 8.841, "b": 11.089, "c": 5.436}, "sites": [["Y", "4a", 0, 0.1024, 0], ["Y", "8b", 0.1932, 0.3946, 0.0464], ["Fe", "4a", 0, 0.3077, 0.5762], ["O", "4a", 0, 0.2839, 0.233], ["O", "4a", 0, 0.4611, 0.733], ["O", "8b", 0.1582, 0.236, 0.758], ["O", "8b", 0.1607, 0.0166, 0.2734]], "relaxed_in": "r²SCAN+U (U = 2.5 eV on Fe)", "starting_structure": "a calculated one from the Alexandria database"}, "values": {"gap_slope_with_pressure_meV_per_GPa": -7.2, "gap_slope_with_log_volume_eV": 1.07, "least_direct_gap_slope_with_log_volume_eV": 0.71, "log_moment_slope_with_log_volume": 0.01, "hydrostatic_bulk_modulus_GPa": 147}, "ground_state": {"method": "r²SCAN+U", "program": "dft", "energy_above_hull_meV_per_atom": 16, "band_gap_eV": 3.18, "magnetic_order": "ferromagnetic"}, "notes_on_the_results": {"notes": ["With 2% less and more volume (steps of 0.02 in ln V), and the shape and atoms relaxed, in the same magnetic order, the pressure changes by +3.08 and −2.81 GPa, which is a bulk modulus of 147 GPa. Each 1% of volume changes a by 0.36%, b by 0.39% and c by 0.25%.", "The r²SCAN+U gap changes by −22 meV when squeezed and by +20 meV when stretched, so dE/d ln V is 1.07 eV and dE/dP is −7.2 meV per GPa.", "The least direct gap changes by −15 meV when squeezed and by +13 meV when stretched, so its dE/d ln V is 0.71 eV and its dE/dP is −4.8 meV per GPa.", "The integral of the spin density's size, which is 0.51 μB per atom, changes by −0.03% when squeezed and by +0.03% when stretched, so d ln m/d ln V is 0.01. The net moment doesn't change.", "A slope of under 1 eV in the volume is within the method's error, so even its sign is unsure."]}, "run_times": {"this_property": ["r²SCAN+U relaxation in a fixed cell, 6 runs (20 atoms, 180 k-points, spin-polarised): from 47 s (3 steps) to 72 s (5 steps) on 16 vCPUs (AMD EPYC), summing to 5.7 min.", "r²SCAN+U single point with band energies, 3 runs (20 atoms, 180 k-points, spin-polarised): from 27 s (bands at 22 k-points) to 31 s (bands at 21 k-points) on 16 vCPUs (AMD EPYC), summing to 87 s.", "Together these used 1.9 vCPU-hours."]}}